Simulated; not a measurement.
{"series": "A free film of a compound in the phase monoclinic (P2₁/c) with (111) faces, 2 layers of cations thick, at its crystal's own lattice, with 4 × (O replaced by 2 F) on each face of the cell", "what_changes": "the compound", "about": "These values are gathered from the members' own records, and the series may have further members that aren't given here. A pair of members is compared in the methods that have both. The methods disagree on it if two put it in opposite orders, each by more than any stated margin, and it's otherwise too close to tell if one is within that margin. Signs are counted likewise. A percentage is null where the mean size is within the margin. Agreement between methods doesn't show that they're right.", "quantities": [{"quantity": "the mean surface energy of its two faces, against free HF and H2O at 0 K, in J/m²", "methods_and_checks": ["Single points, in VASP unless another code is named, on r²SCAN+rVV10 structures that the learned potential PET-MAD searched, at 0 K with static nuclei. One-shot HSE06 is HSE06's energy and levels on r²SCAN+rVV10's orbitals, without self-consistency. It hasn't been checked against measurements. A search with twice the effort, from another seed, found a lower form, by over 0.02 J/m², in 3 of 34 films with an ending or moved ions that keep their phase. The largest gain was 0.09 J/m², or 8% of their mean surface energy. The records give the forms so found, but a film with no such start may have missed as much."], "members": [{"member": "HfO2", "note": "A film that we count as having left this phase is 0.19 J/m² lower in r²SCAN+rVV10. Any faces with which it leaves its phase are passed over, so its faces needn't be those that it has at other thicknesses.", "r²SCAN+rVV10": -0.71, "r²SCAN": -0.822, "PBEsol": -0.612, "LDA": -0.775, "one-shot HSE06": -0.628, "HSE06": -0.631}, {"member": "ZrO2", "note": "A film that we count as having left this phase is 0.14 J/m² lower in r²SCAN+rVV10. Any faces with which it leaves its phase are passed over, so its faces needn't be those that it has at other thicknesses.", "r²SCAN+rVV10": -0.819, "r²SCAN": -0.92, "PBEsol": -0.715, "LDA": -0.872, "one-shot HSE06": -0.736, "HSE06": -0.743}, {"member": "Hf0.5Zr0.5O2", "note": "A film that we count as having left this phase is 0.16 J/m² lower in r²SCAN+rVV10. Any faces with which it leaves its phase are passed over, so its faces needn't be those that it has at other thicknesses.", "r²SCAN+rVV10": -0.768, "r²SCAN": -0.875, "PBEsol": -0.666, "LDA": -0.827, "one-shot HSE06": -0.685, "HSE06": -0.691}], "agreement": {"margin": 0.02, "all methods": {"on_each_member's_sign": {"agree": 3, "disagree": 0}, "on_each_pair's_order": {"agree": 3, "disagree": 0}}, "r²SCAN against r²SCAN+rVV10": {"on_each_member's_sign": {"agree": 3, "disagree": 0}, "on_each_pair's_order": {"agree": 3, "disagree": 0}, "mean_difference": -0.107, "mean_absolute_difference_as_percent_of_the_mean_size": 13.9, "mean_absolute_difference_in_changes_between_members_as_percent_of_their_mean_size": 10.1}, "PBEsol against r²SCAN+rVV10": {"on_each_member's_sign": {"agree": 3, "disagree": 0}, "on_each_pair's_order": {"agree": 3, "disagree": 0}, "mean_difference": 0.101, "mean_absolute_difference_as_percent_of_the_mean_size": 13.2, "mean_absolute_difference_in_changes_between_members_as_percent_of_their_mean_size": 5.5}, "LDA against r²SCAN+rVV10": {"on_each_member's_sign": {"agree": 3, "disagree": 0}, "on_each_pair's_order": {"agree": 3, "disagree": 0}, "mean_difference": -0.059, "mean_absolute_difference_as_percent_of_the_mean_size": 7.7, "mean_absolute_difference_in_changes_between_members_as_percent_of_their_mean_size": 11.0}, "one-shot HSE06 against r²SCAN+rVV10": {"on_each_member's_sign": {"agree": 3, "disagree": 0}, "on_each_pair's_order": {"agree": 3, "disagree": 0}, "mean_difference": 0.0827, "mean_absolute_difference_as_percent_of_the_mean_size": 10.8, "mean_absolute_difference_in_changes_between_members_as_percent_of_their_mean_size": 0.9}, "HSE06 against r²SCAN+rVV10": {"on_each_member's_sign": {"agree": 3, "disagree": 0}, "on_each_pair's_order": {"agree": 3, "disagree": 0}, "mean_difference": 0.0773, "mean_absolute_difference_as_percent_of_the_mean_size": 10.1, "mean_absolute_difference_in_changes_between_members_as_percent_of_their_mean_size": 2.8}}}, {"quantity": "the film's energy over the compound's usual crystal, against free HF and H2O at 0 K, in meV per cation", "methods_and_checks": ["Single points, in VASP unless another code is named, on r²SCAN+rVV10 structures that the learned potential PET-MAD searched, at 0 K with static nuclei. One-shot HSE06 is HSE06's energy and levels on r²SCAN+rVV10's orbitals, without self-consistency. It hasn't been checked against measurements. A search with twice the effort, from another seed, found a lower form, by over 0.02 J/m², in 3 of 34 films with an ending or moved ions that keep their phase. The largest gain was 0.09 J/m², or 8% of their mean surface energy. The records give the forms so found, but a film with no such start may have missed as much."], "members": [{"member": "HfO2", "note": "A film that we count as having left this phase is 0.19 J/m² lower in r²SCAN+rVV10. Any faces with which it leaves its phase are passed over, so its faces needn't be those that it has at other thicknesses.", "r²SCAN+rVV10": -538.2, "r²SCAN": -623.4, "PBEsol": -463.7, "LDA": -587.6, "one-shot HSE06": -476.0, "HSE06": -478.4}, {"member": "ZrO2", "note": "A film that we count as having left this phase is 0.14 J/m² lower in r²SCAN+rVV10. Any faces with which it leaves its phase are passed over, so its faces needn't be those that it has at other thicknesses.", "r²SCAN+rVV10": -631.1, "r²SCAN": -709.6, "PBEsol": -551.1, "LDA": -672.3, "one-shot HSE06": -567.6, "HSE06": -573.2}, {"member": "Hf0.5Zr0.5O2", "note": "A film that we count as having left this phase is 0.16 J/m² lower in r²SCAN+rVV10. Any faces with which it leaves its phase are passed over, so its faces needn't be those that it has at other thicknesses.", "r²SCAN+rVV10": -587.0, "r²SCAN": -668.8, "PBEsol": -509.3, "LDA": -631.9, "one-shot HSE06": -523.8, "HSE06": -527.8}], "agreement": {"margin": 3.0, "all methods": {"on_each_member's_sign": {"agree": 3, "disagree": 0}, "on_each_pair's_order": {"agree": 3, "disagree": 0}}, "r²SCAN against r²SCAN+rVV10": {"on_each_member's_sign": {"agree": 3, "disagree": 0}, "on_each_pair's_order": {"agree": 3, "disagree": 0}, "mean_difference": -81.8, "mean_absolute_difference_as_percent_of_the_mean_size": 14.0, "mean_absolute_difference_in_changes_between_members_as_percent_of_their_mean_size": 7.2}, "PBEsol against r²SCAN+rVV10": {"on_each_member's_sign": {"agree": 3, "disagree": 0}, "on_each_pair's_order": {"agree": 3, "disagree": 0}, "mean_difference": 77.4, "mean_absolute_difference_as_percent_of_the_mean_size": 13.2, "mean_absolute_difference_in_changes_between_members_as_percent_of_their_mean_size": 5.9}, "LDA against r²SCAN+rVV10": {"on_each_member's_sign": {"agree": 3, "disagree": 0}, "on_each_pair's_order": {"agree": 3, "disagree": 0}, "mean_difference": -45.2, "mean_absolute_difference_as_percent_of_the_mean_size": 7.7, "mean_absolute_difference_in_changes_between_members_as_percent_of_their_mean_size": 8.8}, "one-shot HSE06 against r²SCAN+rVV10": {"on_each_member's_sign": {"agree": 3, "disagree": 0}, "on_each_pair's_order": {"agree": 3, "disagree": 0}, "mean_difference": 63.0, "mean_absolute_difference_as_percent_of_the_mean_size": 10.8, "mean_absolute_difference_in_changes_between_members_as_percent_of_their_mean_size": 1.4}, "HSE06 against r²SCAN+rVV10": {"on_each_member's_sign": {"agree": 3, "disagree": 0}, "on_each_pair's_order": {"agree": 3, "disagree": 0}, "mean_difference": 59.0, "mean_absolute_difference_as_percent_of_the_mean_size": 10.1, "mean_absolute_difference_in_changes_between_members_as_percent_of_their_mean_size": 2.0}}}, {"quantity": "the film's gap, in eV", "methods_and_checks": ["Single points, in VASP unless another code is named, on r²SCAN+rVV10 structures that the learned potential PET-MAD searched, at 0 K with static nuclei. One-shot HSE06 is HSE06's energy and levels on r²SCAN+rVV10's orbitals, without self-consistency. The crystals' ionisation energies in HSE06, one-shot or self-consistent, against 9 from photoemission on oxides and GaN: 7% off on average (our mark is 10%), and 3 are too large in size; the changes between them are 71% off (mark 50%), and 24 of 27 go the right way. This missed our marks. A search with twice the effort, from another seed, found a lower form, by over 0.02 J/m², in 3 of 34 films with an ending or moved ions that keep their phase. The largest gain was 0.09 J/m², or 8% of their mean surface energy. The records give the forms so found, but a film with no such start may have missed as much. One-shot gaps are wider than self-consistent ones by 10% in TiO2, 32% in CeO2, and within 5% of them in our other compounds that had both."], "members": [{"member": "HfO2", "note": "A film that we count as having left this phase is 0.19 J/m² lower in r²SCAN+rVV10. Any faces with which it leaves its phase are passed over, so its faces needn't be those that it has at other thicknesses.", "r²SCAN+rVV10": 5.47, "one-shot HSE06": 6.86, "HSE06": 6.75}, {"member": "ZrO2", "note": "A film that we count as having left this phase is 0.14 J/m² lower in r²SCAN+rVV10. Any faces with which it leaves its phase are passed over, so its faces needn't be those that it has at other thicknesses.", "r²SCAN+rVV10": 4.89, "one-shot HSE06": 6.24, "HSE06": 6.14}, {"member": "Hf0.5Zr0.5O2", "note": "A film that we count as having left this phase is 0.16 J/m² lower in r²SCAN+rVV10. Any faces with which it leaves its phase are passed over, so its faces needn't be those that it has at other thicknesses.", "r²SCAN+rVV10": 5.03, "one-shot HSE06": 6.41, "HSE06": 6.3}], "agreement": {"margin": 0.05, "all methods": {"on_each_member's_sign": {"agree": 3, "disagree": 0}, "on_each_pair's_order": {"agree": 3, "disagree": 0}}, "one-shot HSE06 against r²SCAN+rVV10": {"on_each_member's_sign": {"agree": 3, "disagree": 0}, "on_each_pair's_order": {"agree": 3, "disagree": 0}, "mean_difference": 1.37, "mean_absolute_difference_as_percent_of_the_mean_size": 26.8, "mean_absolute_difference_in_changes_between_members_as_percent_of_their_mean_size": 6.9}, "HSE06 against r²SCAN+rVV10": {"on_each_member's_sign": {"agree": 3, "disagree": 0}, "on_each_pair's_order": {"agree": 3, "disagree": 0}, "mean_difference": 1.27, "mean_absolute_difference_as_percent_of_the_mean_size": 24.7, "mean_absolute_difference_in_changes_between_members_as_percent_of_their_mean_size": 5.2}}}, {"quantity": "the crystal's ionisation energy through the film's faces, as their mean, in eV", "methods_and_checks": ["Single points, in VASP unless another code is named, on r²SCAN+rVV10 structures that the learned potential PET-MAD searched, at 0 K with static nuclei. One-shot HSE06 is HSE06's energy and levels on r²SCAN+rVV10's orbitals, without self-consistency. The crystals' ionisation energies in HSE06, one-shot or self-consistent, against 9 from photoemission on oxides and GaN: 7% off on average (our mark is 10%), and 3 are too large in size; the changes between them are 71% off (mark 50%), and 24 of 27 go the right way. This missed our marks. A search with twice the effort, from another seed, found a lower form, by over 0.02 J/m², in 3 of 34 films with an ending or moved ions that keep their phase. The largest gain was 0.09 J/m², or 8% of their mean surface energy. The records give the forms so found, but a film with no such start may have missed as much. One-shot gaps are wider than self-consistent ones by 10% in TiO2, 32% in CeO2, and within 5% of them in our other compounds that had both."], "members": [{"member": "HfO2", "note": "A film that we count as having left this phase is 0.19 J/m² lower in r²SCAN+rVV10. Any faces with which it leaves its phase are passed over, so its faces needn't be those that it has at other thicknesses.", "r²SCAN+rVV10": 10.15, "one-shot HSE06": 10.88, "HSE06": 11.03}, {"member": "ZrO2", "note": "A film that we count as having left this phase is 0.14 J/m² lower in r²SCAN+rVV10. Any faces with which it leaves its phase are passed over, so its faces needn't be those that it has at other thicknesses.", "r²SCAN+rVV10": 10.02, "one-shot HSE06": 10.75, "HSE06": 10.89}, {"member": "Hf0.5Zr0.5O2", "note": "A film that we count as having left this phase is 0.16 J/m² lower in r²SCAN+rVV10. Any faces with which it leaves its phase are passed over, so its faces needn't be those that it has at other thicknesses.", "r²SCAN+rVV10": 10.08, "one-shot HSE06": 10.81, "HSE06": 10.96}], "agreement": {"margin": 0.05, "all methods": {"on_each_member's_sign": {"agree": 3, "disagree": 0}, "on_each_pair's_order": {"agree": 3, "disagree": 0}}, "one-shot HSE06 against r²SCAN+rVV10": {"on_each_member's_sign": {"agree": 3, "disagree": 0}, "on_each_pair's_order": {"agree": 3, "disagree": 0}, "mean_difference": 0.73, "mean_absolute_difference_as_percent_of_the_mean_size": 7.2, "mean_absolute_difference_in_changes_between_members_as_percent_of_their_mean_size": 0.0}, "HSE06 against r²SCAN+rVV10": {"on_each_member's_sign": {"agree": 3, "disagree": 0}, "on_each_pair's_order": {"agree": 3, "disagree": 0}, "mean_difference": 0.877, "mean_absolute_difference_as_percent_of_the_mean_size": 8.7, "mean_absolute_difference_in_changes_between_members_as_percent_of_their_mean_size": 7.7}}}, {"quantity": "the energy of the change from the bare film, against free HF and H2O at 0 K, in eV for each (O replaced by 2 F)", "methods_and_checks": ["Single points, in VASP unless another code is named, on r²SCAN+rVV10 structures that the learned potential PET-MAD searched, at 0 K with static nuclei. One-shot HSE06 is HSE06's energy and levels on r²SCAN+rVV10's orbitals, without self-consistency. It hasn't been checked against measurements. A search with twice the effort, from another seed, found a lower form, by over 0.02 J/m², in 3 of 34 films with an ending or moved ions that keep their phase. The largest gain was 0.09 J/m², or 8% of their mean surface energy. The records give the forms so found, but a film with no such start may have missed as much."], "members": [{"member": "HfO2", "note": "A film that we count as having left this phase is 0.19 J/m² lower in r²SCAN+rVV10. Any faces with which it leaves its phase are passed over, so its faces needn't be those that it has at other thicknesses.", "r²SCAN+rVV10": -1.814, "r²SCAN": -1.728, "PBEsol": -1.503, "LDA": -1.812, "one-shot HSE06": -1.48, "HSE06": -1.479}, {"member": "ZrO2", "note": "A film that we count as having left this phase is 0.14 J/m² lower in r²SCAN+rVV10. Any faces with which it leaves its phase are passed over, so its faces needn't be those that it has at other thicknesses.", "r²SCAN+rVV10": -1.803, "r²SCAN": -1.722, "PBEsol": -1.52, "LDA": -1.824, "one-shot HSE06": -1.509, "HSE06": -1.515}, {"member": "Hf0.5Zr0.5O2", "note": "A film that we count as having left this phase is 0.16 J/m² lower in r²SCAN+rVV10. Any faces with which it leaves its phase are passed over, so its faces needn't be those that it has at other thicknesses.", "r²SCAN+rVV10": -1.808, "r²SCAN": -1.725, "PBEsol": -1.512, "LDA": -1.819, "one-shot HSE06": -1.495, "HSE06": -1.497}], "agreement": {"margin": 0.03, "all methods": {"on_each_member's_sign": {"agree": 3, "disagree": 0}, "on_each_pair's_order": {"agree": 0, "disagree": 0, "too_close_to_tell": 3}}, "r²SCAN against r²SCAN+rVV10": {"on_each_member's_sign": {"agree": 3, "disagree": 0}, "on_each_pair's_order": {"agree": 0, "disagree": 0, "too_close_to_tell": 3}, "mean_difference": 0.0833, "mean_absolute_difference_as_percent_of_the_mean_size": 4.6, "mean_absolute_difference_in_changes_between_members_as_percent_of_their_mean_size": null}, "PBEsol against r²SCAN+rVV10": {"on_each_member's_sign": {"agree": 3, "disagree": 0}, "on_each_pair's_order": {"agree": 0, "disagree": 0, "too_close_to_tell": 3}, "mean_difference": 0.297, "mean_absolute_difference_as_percent_of_the_mean_size": 16.4, "mean_absolute_difference_in_changes_between_members_as_percent_of_their_mean_size": null}, "LDA against r²SCAN+rVV10": {"on_each_member's_sign": {"agree": 3, "disagree": 0}, "on_each_pair's_order": {"agree": 0, "disagree": 0, "too_close_to_tell": 3}, "mean_difference": -0.01, "mean_absolute_difference_as_percent_of_the_mean_size": 0.6, "mean_absolute_difference_in_changes_between_members_as_percent_of_their_mean_size": null}, "one-shot HSE06 against r²SCAN+rVV10": {"on_each_member's_sign": {"agree": 3, "disagree": 0}, "on_each_pair's_order": {"agree": 0, "disagree": 0, "too_close_to_tell": 3}, "mean_difference": 0.314, "mean_absolute_difference_as_percent_of_the_mean_size": 17.3, "mean_absolute_difference_in_changes_between_members_as_percent_of_their_mean_size": null}, "HSE06 against r²SCAN+rVV10": {"on_each_member's_sign": {"agree": 3, "disagree": 0}, "on_each_pair's_order": {"agree": 0, "disagree": 0, "too_close_to_tell": 3}, "mean_difference": 0.311, "mean_absolute_difference_as_percent_of_the_mean_size": 17.2, "mean_absolute_difference_in_changes_between_members_as_percent_of_their_mean_size": null}}}, {"quantity": "the mean surface stress, in N/m", "methods_and_checks": ["Single points, in VASP unless another code is named, on r²SCAN+rVV10 structures that the learned potential PET-MAD searched, at 0 K with static nuclei. One-shot HSE06 is HSE06's energy and levels on r²SCAN+rVV10's orbitals, without self-consistency. It hasn't been checked against measurements. A search with twice the effort, from another seed, found a lower form, by over 0.02 J/m², in 3 of 34 films with an ending or moved ions that keep their phase. The largest gain was 0.09 J/m², or 8% of their mean surface energy. The records give the forms so found, but a film with no such start may have missed as much."], "members": [{"member": "HfO2", "note": "A film that we count as having left this phase is 0.19 J/m² lower in r²SCAN+rVV10. Any faces with which it leaves its phase are passed over, so its faces needn't be those that it has at other thicknesses.", "r²SCAN+rVV10": -0.72}, {"member": "ZrO2", "note": "A film that we count as having left this phase is 0.14 J/m² lower in r²SCAN+rVV10. Any faces with which it leaves its phase are passed over, so its faces needn't be those that it has at other thicknesses.", "r²SCAN+rVV10": -0.55}, {"member": "Hf0.5Zr0.5O2", "note": "A film that we count as having left this phase is 0.16 J/m² lower in r²SCAN+rVV10. Any faces with which it leaves its phase are passed over, so its faces needn't be those that it has at other thicknesses.", "r²SCAN+rVV10": -0.64}]}]}